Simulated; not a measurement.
{"formula": "Mg3Ag4In2", "space_group": "P-3m1", "property": "electric field gradients and quadrupole couplings", "method": {"name": "r²SCAN", "program": "dft", "known_error": "In our tests on 74 crystals, 83 quadrupole couplings of various elements lay typically 10% from the measured ones, and within 25% four times in five, though small ones can be far off."}, "notes": ["Spin–orbit coupling is left out, which can move the gradients at and beside In. In our tests it moved some heavy elements' by next to nothing, and Bi's in Bi₂Se₃ by over half."], "caution": "Some of these results are doubtful; see the notes after them.", "values": {"sites": null}, "structure": {"cell": {"a": 4.738, "c": 8.77}, "sites": [["Mg", "1a", 0, 0, 0], ["Mg", "2d", "1/3", "2/3", 0.4241], ["Ag", "2c", 0, 0, 0.34], ["Ag", "2d", "1/3", "2/3", 0.1022], ["In", "2d", "1/3", "2/3", 0.7752]], "relaxed_in": "r²SCAN", "starting_structure": "a calculated one from the Alexandria database"}, "ground_state": {"method": "r²SCAN", "program": "dft", "energy_above_hull_meV_per_atom": 20, "magnetic_order": "none"}, "notes_on_the_results": {"notes": ["The gradients are for atoms at rest. Vzz is the tensor's principal value of largest size, in 10²¹ V/m², and η its asymmetry. C_Q is the size of eQVzz/h, for ¹¹⁵In, which has spin 9/2 and Q = +772 mb (Stone, IAEA, INDC(NDS)-0833, 2021). A site's number counts its element's sites in the structure's order. None is given as a value, since a gradient at In didn't settle.", "The gradient at In didn't settle, since its Vzz of about +0.56 changes by 0.24 on a coarser mesh of k-points.", "Vzz at other sites: Mg1 +0.34, Mg2 +0.10, Ag1 −1.80, Ag2 −0.17. Vzz at Ag2 is unsure, since it changes much with the k-points.", "At another element's site that isn't called unsure, a coarser mesh of k-points may change the gradient by up to a quarter, or by 0.04 × 10²¹ V/m² where it is small."]}, "run_times": {"this_property": ["r²SCAN single point with electric field gradients, 2 runs (9 atoms): 9 s (1,536 k-points) and 14 s (2,890 k-points) on 16 vCPUs (AMD EPYC)."]}}